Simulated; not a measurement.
{"formula": "Ba2AgAu4Ga3", "space_group": "P-4m2", "property": "Mössbauer parameters", "of": {"nucleus": "197Au"}, "method": {"name": "r²SCAN", "program": "dft", "known_error": "Those of linear gold(I) were 11 to 38% too small, and those of square-planar gold(III) up to 1.9 mm/s off, most of all where the measured one is near zero."}, "notes": ["Spin–orbit coupling is left out, which can move the gradients at and beside Au. In our tests it moved some heavy elements' by next to nothing, and Bi's in Bi₂Se₃ by over half.", "The line was fitted to shifts from −1.47 to +2.45 mm/s, so one outside that range may be further off."], "structure": {"cell": {"a": 4.701, "c": 10.544}, "sites": [["Ba", "2g", 0, 0.5, 0.2493], ["Ag", "1a", 0, 0, 0], ["Au", "1c", 0.5, 0.5, 0.5], ["Au", "1d", 0, 0, 0.5], ["Au", "2g", 0, 0.5, 0.8621], ["Ga", "1b", 0.5, 0.5, 0], ["Ga", "2g", 0, 0.5, 0.6132]], "relaxed_in": "r²SCAN", "starting_structure": "a calculated one from the Alexandria database"}, "values": {"sites": {"Au1": {"isomer_shift_mm_per_s": null, "quadrupole_splitting_mm_per_s": 1.63, "Vzz_1e21_V_per_m2": 15.4, "asymmetry": 0, "Vzz_axis": "along c"}, "Au2": {"isomer_shift_mm_per_s": null, "quadrupole_splitting_mm_per_s": 1.37, "Vzz_1e21_V_per_m2": 12.9, "asymmetry": 0, "Vzz_axis": "along c"}, "Au3": {"isomer_shift_mm_per_s": null, "quadrupole_splitting_mm_per_s": 1.4, "Vzz_1e21_V_per_m2": 12.2, "asymmetry": 0.7, "Vzz_axis": "at right angles to c"}}}, "ground_state": {"method": "r²SCAN", "program": "dft", "energy_above_hull_meV_per_atom": 21, "magnetic_order": "none"}, "notes_on_the_results": {"notes": ["The parameters are for atoms at rest. Velocities are for the γ ray of 77.3 keV. The splitting has the sign of eQVzz, for the ground level's tabulated quadrupole moment Q of +547 mb (Stone, IAEA, INDC(NDS)-0833, 2021). A site's number counts its element's sites in the structure's order.", "At Au1 the isomer shift comes out as +4.27 mm/s.", "At Au2 the isomer shift comes out as +4.19 mm/s.", "At Au3 the isomer shift comes out as +4.54 mm/s.", "By Löwdin's projections in the DFT code, Au1's d orbitals hold 9.61 electrons, and dxy + dx²−y² − (dxz + dyz)/2 − dz² is −0.02, with z along the axis of Vzz; Au2's d orbitals hold 9.62 electrons, and dxy + dx²−y² − (dxz + dyz)/2 − dz² is −0.02, with z along the axis of Vzz; Au3's d orbitals hold 9.65 electrons, and dxy + dx²−y² − (dxz + dyz)/2 − dz² is −0.05, with z along the axis of Vzz. These counts move charge from anions to cations, so they compare only between sites with like neighbours, and to about 0.03 electron. A positive imbalance makes Vzz more positive, but uneven p orbitals, which aren't counted, often outweigh it.", "The isomer shift is against a source in Pt, from the density at the nucleus by a straight line that is fitted to the measured shifts of 12 sites. It misses those by nearly a fifth of their range, so the shift isn't given as a value."]}, "run_times": {"this_property": ["r²SCAN single point with electric field gradients (10 atoms, 1,690 k-points): 1.7 min on 4 vCPUs (Intel Xeon).", "r²SCAN single point with electric field gradients on a coarser k-mesh as a check (10 atoms, 784 k-points): 54 s on 4 vCPUs (Intel Xeon).", "r²SCAN single point (10 atoms, 384 k-points): 35 s on 4 vCPUs (AMD EPYC).", "Together these used 13 vCPU-minutes."]}}